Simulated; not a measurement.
{"formula": "Ca8AsP3I4", "space_group": "R-3m", "property": "point defect", "of": {"defect": "I on P's site"}, "method": {"name": "HSE06 supercell at one k-point, with the atoms held where r²SCAN+rVV10 left them after a search in PBEsol, and corrected for its size", "program": "VASP 6.6.1, with our DFT code for the band gap and the permittivities, and pydefect 0.10.1 for the correction"}, "notes": ["Charges from +2 to 0 were calculated, in a supercell of 64 atoms whose images lie 12.4 Å apart. There, at one mean-value k-point, away from Γ, VASP relaxed ten defect structures with PBEsol, and then, with r²SCAN+rVV10, the best at each charge that the defect held. A relaxation stops, often at its first step in the second functional, once it is predicted to gain under 4 meV more in the first or 8 meV in the second, and that gain is counted. One that runs out of steps may have up to 50 meV left. The size correction (after Kumagai and Oba) uses a static permittivity of 9.9 to 11.7 by axis.", "Only the nearest neighbours are listed, so longer bonds may be left out.", "The remaining notes are on the crystal's structure and ground state.", "The gap in r²SCAN+rVV10 is typically 20 to 30% too narrow, by our tests."], "caution": "Some of these results are doubtful; see the notes after them.", "values": {"host_band_gap_eV": 2.27, "stable_charges": [2, 1, 0], "further_charges_may_be_stable": true, "transition_levels": [{"charges": "+2/+1", "above_valence_band_eV": null, "below_conduction_band_eV": null}, {"charges": "+1/0", "above_valence_band_eV": null, "below_conduction_band_eV": null}]}, "structure": {"cell": {"a": 8.6, "c": 22.118}, "sites": [["Ca", "6c", 0, 0, 0.2697], ["Ca", "18h", 0.1648, 0.8352, 0.6026], ["As", "3a", 0, 0, 0], ["P", "9e", 0.5, 0, 0], ["I", "3b", 0, 0, 0.5], ["I", "9d", 0.5, 0, 0.5]], "relaxed_in": "r²SCAN+rVV10", "starting_structure": "a calculated one from the Alexandria database"}, "ground_state": {"method": "r²SCAN+rVV10", "program": "our DFT code", "energy_above_hull_meV_per_atom": 1, "magnetic_order": "none"}, "notes_on_the_results": {"notes": ["VASP then ran HSE06 on two of the defect's structures and on the perfect cell, with the atoms held. Those are the states that were stable in r²SCAN or might become so, and the hybrid hasn't tested any other charge. The valence-band top is the perfect cell's highest level, moved by r²SCAN's step from its k-point to the true top, and the gap of 2.3 eV is HSE06's by our DFT code. These values leave out spin–orbit coupling, which narrows the ground state's gap by 0.06 eV.", "A carrier is widely spread in the hybrid. In so small a cell its exchange with itself and the size correction then make its level too deep, so that isn't settled.", "As the Fermi level rises through the gap, the defect's charge goes from +2 to +1, then 0. (+2/+1) isn't settled, and came out 2.08 eV above the valence-band top and 0.19 eV below the conduction-band bottom. (+1/0) isn't settled: at a charge of 0, a further electron may well be held like the one before it, but this method can't show by how much. It isn't known whether the defect can turn negative.", "Counting from the valence-band top, the study from r²SCAN+rVV10's energies, in the same gap, has (+2/+1) shallow, about 0.22 eV from the conduction-band bottom by a hydrogen-like model; (+1/0) shallow, about 0.055 eV from the conduction-band bottom by a hydrogen-like model.", "At a charge of +2, it has 6 Ca at 3.14 Å, where P had 6 Ca at 2.85 Å. At a charge of +1, with one unpaired electron, it has 6 Ca at 3.16 Å, where P had 6 Ca at 2.85 Å.", "At a charge of +1 a carrier has a wide orbital, which in so small a cell gains up to 0.07 eV too much by exchange with itself, so it may be bound that much less."], "on_the_method": {"known_error": "This sort of defect wasn't checked systematically, but donors' levels deeper than 0.1 eV were 0.3 eV from measured ones on average, and anion vacancies' 0.5 eV."}}, "run_times": {"this_property": ["Our DFT code, r²SCAN single point, 2 runs (16 atoms): 11 s (25 k-points) and 24 s (108 k-points) on 4 vCPUs (Intel Xeon).", "Our DFT code, r²SCAN single point with band energies (16 atoms, 25 k-points, bands at 35 k-points): 10 s on 16 vCPUs (Intel Xeon).", "Our DFT code, r²SCAN single point with band energies, 2 runs (16 atoms): 10 s (25 k-points, bands at 3 k-points) and 22 s (50 k-points, bands at 4 k-points) on 4 vCPUs (Intel Xeon).", "Our DFT code, HSE06 single point (16 atoms, 25 k-points): 54 s on 16 vCPUs (Intel Xeon).", "Our DFT code, r²SCAN DFPT Γ-point phonons, permittivity and Born charges with their ground state (16 atoms, 50 k-points, further k-points of its own for the field's response): 1.8 min on 16 vCPUs (Intel Xeon).", "pydefect, finite-size charge corrections, 8 runs: 2 to 3 s each on 4 vCPUs (AMD EPYC), summing to 18 s.", "Its runs, timed or not, include those on the perfect crystal, and the semilocal search for the defect's structures."]}}